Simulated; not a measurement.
{"formula": "Mn4O7", "space_group": "P-1", "property": "electronic permittivity and Born charges", "method": {"name": "HSE06 perturbation theory, with the ions held, on the structure from r²SCAN+U (U = 1.7 eV on Mn), in its magnetic order", "program": "dft", "known_error": "In our tests of HSE06 on 15 magnetic insulators, beside four in which it gave no value or didn't finish, the electronic permittivity was typically 6% from the measured one, and no crystal's mean error was much over 10%, except in two compounds of Eu, whose values were 20 and 51% too high."}, "notes": ["The indices and the reflectance, at normal incidence, hold well below the gap and above the vibrations, and the polarisability is by Clausius and Mossotti's relation. A single permittivity is a mean over directions, and the single index and the reflectance follow from the mean electronic permittivity. The principal indices are listed lowest first, and the birefringence is their spread.", "Tensors have x along a and y in the plane of a and b, and a Born tensor is that of the atom at its site's listed position, with a row for each direction of the field. An element's sites are numbered in the structure's order.", "The structure's stability wasn't tested in HSE06.", "The remaining notes are on the crystal's structure and ground state.", "In our tests on oxides, the gap in r²SCAN with a U missed measured ones by 0.5 eV on average, and was about as often too wide as too narrow.", "r²SCAN+U can choose the wrong magnetic order, or give one to a crystal that really has none."], "caution": "Some of these results are doubtful; see the notes after them.", "values": {"electronic_permittivity": 8.37, "refractive_index": 2.89, "principal_refractive_indices": [2.728, 2.877, 3.064], "birefringence": 0.336, "reflectance_below_the_gap": 0.236, "electronic_polarisability_Å3_per_formula_unit": 18.7, "electronic_permittivity_tensor": [[8.24, -0.39, 0.86], [-0.39, 8.22, -0.02], [0.86, -0.02, 8.64]], "born_charges_e": [{"site": "Mn1", "mean": 4.24, "tensor": [[4.25, -0.58, -0.19], [-0.45, 4.25, -0.06], [-0.07, -0.46, 4.21]]}, {"site": "Mn2", "mean": 3.6, "tensor": [[4.3, 0.17, 0.04], [0.52, 3.41, -0.52], [0.29, -0.02, 3.11]]}, {"site": "Mn3", "mean": 4.42, "tensor": [[4.34, -1.83, 0.92], [-1.83, 4.51, -0.16], [0.03, -0.11, 4.4]]}, {"site": "Mn4", "mean": 3.96, "tensor": [[4.17, -0.23, -0.39], [0.13, 3.98, -0.57], [0.9, -1.43, 3.73]]}, {"site": "O1", "mean": -2.56, "tensor": [[-2.76, 0.3, -0.87], [0.48, -1.63, 0.11], [-1.14, 0.32, -3.31]]}, {"site": "O2", "mean": -2.41, "tensor": [[-2.21, -0.08, 0.94], [-0.18, -3.47, 0.3], [1.12, 0.41, -1.56]]}, {"site": "O3", "mean": -2.78, "tensor": [[-2.64, 0.31, -1.39], [-0.16, -2.81, 0.06], [-1.62, 0.24, -2.88]]}, {"site": "O4", "mean": -2.21, "tensor": [[-1.79, 0.68, -0.01], [0.59, -2.17, -0.06], [0.28, 0.48, -2.68]]}, {"site": "O5", "mean": -2.42, "tensor": [[-1.97, -0.2, 1.05], [-0.18, -3.68, 0.52], [1.13, -0.33, -1.61]]}, {"site": "O6", "mean": -1.83, "tensor": [[-2.44, 0.87, -0.89], [0.55, -1.11, 0.32], [-1.47, 0.9, -1.93]]}, {"site": "O7", "mean": -2.01, "tensor": [[-3.25, 0.58, 0.78], [0.52, -1.29, 0.06], [0.56, 0, -1.47]]}]}, "structure": {"cell": {"a": 5.331, "b": 6.894, "c": 7.22, "alpha": 61.42, "beta": 72.04, "gamma": 75.95}, "sites": [["Mn", "2i", 0.1606, 0.0947, 0.2698], ["Mn", "2i", 0.1999, 0.0922, 0.7653], ["Mn", "2i", 0.2818, 0.6308, 0.5871], ["Mn", "2i", 0.2904, 0.6316, 0.0852], ["O", "2i", 0.0052, 0.1694, 0.0324], ["O", "2i", 0.0805, 0.378, 0.2658], ["O", "2i", 0.1572, 0.7898, 0.3078], ["O", "2i", 0.2193, 0.9335, 0.5579], ["O", "2i", 0.3588, 0.3517, 0.5786], ["O", "2i", 0.3959, 0.5304, 0.8415], ["O", "2i", 0.4884, 0.8945, 0.8737]], "relaxed_in": "r²SCAN+U (U = 1.7 eV on Mn)", "starting_structure": "a calculated one from the Open Quantum Materials Database"}, "ground_state": {"method": "r²SCAN+U", "program": "dft", "energy_above_hull_meV_per_atom": 36, "magnetic_order": "ferromagnetic", "kind_of_order_is_decided_in_this_method": false}, "notes_on_the_results": {"notes": ["Where the gap without exact exchange is narrow or closed, as it is here, HSE06's electronic permittivity can be far off.", "The remaining notes are on the crystal's structure and ground state.", "Started from a learned potential's guess instead, DFT relaxes the crystal into another form, with space group P-1 and 10.13 Å³ per atom, which is 16 meV per atom lower.", "Another structure of this formula, one built by analogy with a form of V₄O₇, in space group P-1 too, with much the same sites, lies 14 meV per atom below the crystal."]}, "run_times": {"this_property": ["HSE06 single point (22 atoms, 36 k-points, spin-polarised): 6.0 min on 16 vCPUs (Intel Xeon).", "HSE06 DFPT permittivity and Born charges with their ground state (22 atoms, 36 k-points, further k-points of its own for the field's response, spin-polarised): 27 min on 32 vCPUs (Intel Xeon).", "Together these used 16 vCPU-hours."]}}